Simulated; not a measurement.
{"material": "CuZn(110) on PbF₂(111) (fluorite structure)", "family": "metal films on oxides and halides", "design": {"metal": "CuZn(110)", "substrate": "PbF2(111)"}, "interface": "CuZn(110) on PbF₂(111) (fluorite structure)", "metal_structure": "caesium chloride", "model": "A clean film on a clean face, at 0 K. It is strained to a common cell with at least six of its atoms to a layer, and never to a smaller one or a multiple of that, even where the two lattices match, so it usually meets the face at many different sites. The work of adhesion is the work to part them, or twice the metal's surface energy if that is less. The contact angle follows from it by the Young–Dupré equation.", "method": "r²SCAN+rVV10 with PAW at 450 eV, in the DFT code. The learned potential PET-MAD searched for the face's reconstruction and the film's placing, and DFT relaxed the lowest that it found, with the ceramic's lower half held and the film's outer layers rigid. There is no dipole correction. Each material's crystal and surface energy, and an insulator's band edges, were calculated once beforehand, and aren't among this design's timed runs.", "check_against_measurements": {"summary": "The work of adhesion was compared with published wetting, mostly read at second hand (Harding 1970, Ogino 1973, Li 1992, Gladkikh 2015, and others). Nearly all is of liquid drops, whose works were divided by 0.78, the median ratio of the liquids' measured tensions to the calculated surface energies. On 46 pairs, changes were 0.73 J/m² off, against 0.84 for predicting none, but changes of substrate alone were no better than predicting none, and Fe, Co and Ni on silica came out about 1 J/m² too low. So the least change is supported only for a change of metal. A single contact angle, fitted to all pairs, does better, at 0.60. Pairs that reacted in the laboratory were left out, though some are allowed here, such as Ti on MgO. The angle was not scored, and the height and the barrier are unchecked. Three pairs that were found later, on Y₂O₃ and BaTiO₃, were missed by 0.4 to 0.6 J/m², and leave those figures nearly as they are. Only 16 of the listed crystals were compared, so the rest are unchecked, as are films of Sb, Bi and compounds.", "properties": {"work of adhesion": {"bar": "missed, with an error in a change of 0.73 J/m² where at most 0.45 was allowed, and 73% of signs right where 80% were needed", "least_change_taken_as_resolved": "0.8 J/m²"}}, "failed": {"a work of adhesion's change between two substrates": "an error in a change of 0.68 J/m², against a bar of 0.45 and 0.60 for predicting no change"}}, "warnings": ["There is no spin–orbit coupling, which weakens the bonds of metallic bismuth, and lowers the conduction edge of a compound of lead or bismuth.", "The film is perfectly ordered, and none of its elements is let gather at a face. Its contact angle is only formal."], "work_of_adhesion_J_per_m2": 0.58, "work_to_part_J_per_m2": 0.58, "work_to_part_before_sides_relax_J_per_m2": 0.78, "work_to_part_by_PET_MAD_J_per_m2": 0.37, "given_back_as_sides_relax_J_per_m2": {"film": 0.05, "ceramic": 0.15}, "contact_angle_degrees": 130, "metal_surface_energy_J_per_m2": 1.61, "ceramic_surface_energy_mean_of_both_faces_J_per_m2": 0.38, "first_layer_above_highest_ceramic_atom_angstrom": 2.04, "first_layer_to_nearest_ceramic_atom": {"Cu–F": {"least_angstrom": 2.05, "mean_angstrom": 3.17, "film_atoms": 10, "film_atoms_near_the_least": 2, "near_means_within_angstrom": 0.35}, "Cu–Pb": {"least_angstrom": 3.24, "mean_angstrom": 3.52, "film_atoms": 10, "film_atoms_near_the_least": 5, "near_means_within_angstrom": 0.35}, "Zn–F": {"least_angstrom": 2.05, "mean_angstrom": 2.76, "film_atoms": 10, "film_atoms_near_the_least": 4, "near_means_within_angstrom": 0.35}, "Zn–Pb": {"least_angstrom": 3.33, "mean_angstrom": 3.53, "film_atoms": 10, "film_atoms_near_the_least": 8, "near_means_within_angstrom": 0.35}}, "in_the_top_angstrom_of_a_cell_of_the_bare_face": "1 F and 1 Pb", "area_angstrom2": 120.2, "film_principal_strains": [0.0562, -0.0472], "angle_as_laid_between_film_shortest_in_plane_bond_and_face_shortest_repeat_degrees": 4.0, "k_mesh": [3, 2, 1], "electron_barrier_with_HSE06_edges_eV": 2.19, "ceramic_HSE06_gap_on_its_mesh_eV": 5.75, "barrier_range_over_the_middle_atoms_eV": 0.31, "barrier_definition": "The bulk's HSE06 conduction edge, lined up on the electrostatic potential at the slab's middle atoms, less the slab's r²SCAN+rVV10 Fermi level. The range is the span of those atoms' line-ups. That span is between single sites of a thin, relaxed slab, and isn't the mean's error. In 173 test designs the innermost atoms alone moved the mean by at most about 0.25 eV.", "bulk_HSE06_and_r2SCAN_edges_seconds_on_16_CPUs": 18, "crystals": ["PbF₂ is indexed in Fm-3m, with a = 5.891 Å, as DFT relaxed it. It started from the Crystallography Open Database's entry 9014557, which PET-MAD relaxed first.", "CuZn is indexed in Pm-3m, with a = 2.906 Å, as DFT relaxed it. It started from the Crystallography Open Database's entry 9008814, which PET-MAD relaxed first."], "structure_relaxed_by_PET_MAD": {"cell_angstrom": [[-4.165, 7.215, 0.0], [-10.413, -10.822, 0.0], [0.0, 0.0, 27.786]], "elements": ["F", "F", "F", "F", "F", "F", "F", "F", "Pb", "Pb", "Pb", "Pb", "Pb", "Pb", "Pb", "Pb", "F", "F", "F", "F", "F", "F", "F", "F", "F", "F", "F", "F", "F", "F", "F", "F", "Pb", "Pb", "Pb", "Pb", "Pb", "Pb", "Pb", "Pb", "F", "F", "F", "F", "F", "F", "F", "F", "F", "F", "F", "F", "F", "F", "F", "F", "Pb", "Pb", "Pb", "Pb", "Pb", "Pb", "Pb", "Pb", "F", "F", "F", "F", "F", "F", "F", "F", "Zn", "Zn", "Zn", "Zn", "Zn", "Zn", "Zn", "Zn", "Zn", "Zn", "Cu", "Cu", "Cu", "Cu", "Cu", "Cu", "Cu", "Cu", "Cu", "Cu", "Zn", "Zn", "Zn", "Zn", "Zn", "Zn", "Zn", "Zn", "Zn", "Zn", "Cu", "Cu", "Cu", "Cu", "Cu", "Cu", "Cu", "Cu", "Cu", "Cu", "Zn", "Zn", "Zn", "Zn", "Zn", "Zn", "Zn", "Zn", "Zn", "Zn", "Cu", "Cu", "Cu", "Cu", "Cu", "Cu", "Cu", "Cu", "Cu", "Cu", "Zn", "Zn", "Zn", "Zn", "Zn", "Zn", "Zn", "Zn", "Zn", "Zn", "Cu", "Cu", "Cu", "Cu", "Cu", "Cu", "Cu", "Cu", "Cu", "Cu"], "positions_angstrom": [[-6.25, -1.204, 5.5], [-4.167, 2.404, 5.5], [-12.498, -4.811, 5.5], [-8.332, 2.404, 5.5], [-2.084, -1.204, 5.5], [-10.415, -8.418, 5.5], [-8.332, -4.811, 5.5], [-10.415, -1.204, 5.5], [-8.335, -2.408, 6.155], [-6.252, 1.2, 6.155], [-4.17, 4.807, 6.155], [-6.252, -6.015, 6.155], [-4.17, -2.408, 6.155], [-2.087, 1.2, 6.155], [-10.418, -6.015, 6.155], [-12.5, -2.408, 6.155], [-10.415, -3.608, 7.05], [-8.332, -0.001, 7.05], [-6.249, 3.606, 7.05], [-8.332, -7.216, 7.05], [-6.249, -3.608, 7.05], [-4.167, -0.001, 7.05], [-2.084, 3.606, 7.05], [-0.001, -0.001, 7.05], [-8.333, -2.406, 8.611], [-6.25, 1.201, 8.611], [-4.167, 4.808, 8.611], [-6.25, -6.014, 8.611], [-4.167, -2.406, 8.611], [-2.085, 1.201, 8.611], [-10.416, -6.014, 8.611], [-12.498, -2.406, 8.611], [-10.413, -3.607, 9.525], [-8.331, 0.0, 9.525], [-6.248, 3.607, 9.525], [-8.331, -7.215, 9.525], [-6.248, -3.607, 9.525], [-4.165, 0.0, 9.525], [-2.083, 3.607, 9.525], [0.0, 0.0, 9.525], [-6.23, -1.204, 10.474], [-4.079, 2.418, 10.317], [-12.525, -4.795, 10.45], [-8.44, 2.348, 10.41], [-2.095, -1.163, 10.471], [-10.374, -8.368, 10.438], [-8.372, -4.844, 10.441], [-10.379, -1.214, 10.459], [-10.478, -3.614, 12.14], [-8.31, -0.137, 12.155], [-6.202, 2.732, 11.928], [-8.242, -7.28, 12.162], [-6.38, -3.69, 12.12], [-4.171, 0.224, 12.208], [-2.046, 3.51, 12.169], [-0.092, 0.23, 12.104], [-6.152, -1.298, 12.922], [-4.177, 2.508, 13.026], [-12.668, -4.86, 12.904], [-8.315, 2.397, 12.87], [-2.142, -1.043, 12.933], [-10.385, -8.347, 12.966], [-8.322, -4.902, 12.963], [-10.313, -1.297, 12.979], [-8.257, -2.529, 13.791], [-6.49, 1.018, 14.091], [-4.408, 4.789, 12.451], [-6.165, -6.103, 13.78], [-3.983, -2.463, 12.406], [-1.855, 1.279, 14.049], [-10.543, -5.829, 13.775], [-12.738, -2.563, 13.951], [-9.822, 1.389, 15.841], [-10.35, 6.099, 16.243], [-11.382, -0.73, 16.24], [-12.017, 4.034, 15.879], [-13.004, -2.87, 15.954], [-14.843, 1.763, 15.853], [-15.688, -5.074, 16.089], [-16.477, -0.318, 16.213], [-17.372, -7.156, 16.091], [-19.141, -2.57, 16.097], [-9.459, 3.828, 16.092], [-7.245, 1.182, 15.98], [-12.335, 1.62, 16.202], [-8.822, -0.887, 16.368], [-13.894, -0.489, 16.386], [-10.386, -3.032, 16.222], [-16.627, -2.784, 16.029], [-13.223, -5.302, 16.147], [-18.239, -4.857, 16.17], [-14.831, -7.351, 16.213], [-10.865, 2.706, 18.088], [-7.588, 0.171, 18.234], [-12.804, 0.523, 18.321], [-9.886, -1.982, 18.316], [-15.217, -1.726, 18.074], [-11.843, -4.176, 18.082], [-17.009, -3.84, 18.194], [-13.884, -6.352, 18.289], [-8.708, 4.791, 18.247], [-16.198, -8.565, 18.094], [-8.362, 2.411, 17.918], [-19.593, -3.67, 18.291], [-10.198, 0.402, 18.214], [-11.475, 5.012, 18.221], [-12.606, -1.876, 18.196], [-13.446, 2.874, 18.113], [-14.389, -3.978, 18.05], [-15.364, 0.707, 18.23], [-16.476, -6.187, 18.279], [-17.791, -1.543, 18.08], [-9.253, 1.4, 20.231], [-10.294, 6.089, 20.231], [-11.336, -0.765, 20.231], [-12.377, 3.925, 20.231], [-13.418, -2.929, 20.231], [-14.46, 1.76, 20.231], [-15.501, -5.094, 20.231], [-16.542, -0.404, 20.231], [-17.584, -7.258, 20.231], [-18.625, -2.568, 20.231], [-9.774, 3.744, 20.231], [-6.65, 1.219, 20.231], [-11.856, 1.58, 20.231], [-8.732, -0.945, 20.231], [-13.939, -0.584, 20.231], [-10.815, -3.11, 20.231], [-16.022, -2.749, 20.231], [-12.898, -5.274, 20.231], [-18.104, -4.913, 20.231], [-14.98, -7.438, 20.231], [-10.815, 2.662, 22.286], [-7.691, 0.137, 22.286], [-12.898, 0.498, 22.286], [-9.774, -2.027, 22.286], [-14.98, -1.667, 22.286], [-11.856, -4.192, 22.286], [-17.063, -3.831, 22.286], [-13.939, -6.356, 22.286], [-8.732, 4.826, 22.286], [-16.022, -8.52, 22.286], [-8.212, 2.482, 22.286], [-19.666, -3.651, 22.286], [-10.294, 0.317, 22.286], [-11.336, 5.007, 22.286], [-12.377, -1.847, 22.286], [-13.418, 2.843, 22.286], [-14.46, -4.011, 22.286], [-15.501, 0.678, 22.286], [-16.542, -6.176, 22.286], [-17.584, -1.486, 22.286]]}, "structure_relaxed_by_DFT": {"cell_angstrom": [[-4.165, 7.215, 0.0], [-10.413, -10.822, 0.0], [0.0, 0.0, 27.786]], "elements": ["F", "F", "F", "F", "F", "F", "F", "F", "Pb", "Pb", "Pb", "Pb", "Pb", "Pb", "Pb", "Pb", "F", "F", "F", "F", "F", "F", "F", "F", "F", "F", "F", "F", "F", "F", "F", "F", "Pb", "Pb", "Pb", "Pb", "Pb", "Pb", "Pb", "Pb", "F", "F", "F", "F", "F", "F", "F", "F", "F", "F", "F", "F", "F", "F", "F", "F", "Pb", "Pb", "Pb", "Pb", "Pb", "Pb", "Pb", "Pb", "F", "F", "F", "F", "F", "F", "F", "F", "Zn", "Zn", "Zn", "Zn", "Zn", "Zn", "Zn", "Zn", "Zn", "Zn", "Cu", "Cu", "Cu", "Cu", "Cu", "Cu", "Cu", "Cu", "Cu", "Cu", "Zn", "Zn", "Zn", "Zn", "Zn", "Zn", "Zn", "Zn", "Zn", "Zn", "Cu", "Cu", "Cu", "Cu", "Cu", "Cu", "Cu", "Cu", "Cu", "Cu", "Zn", "Zn", "Zn", "Zn", "Zn", "Zn", "Zn", "Zn", "Zn", "Zn", "Cu", "Cu", "Cu", "Cu", "Cu", "Cu", "Cu", "Cu", "Cu", "Cu", "Zn", "Zn", "Zn", "Zn", "Zn", "Zn", "Zn", "Zn", "Zn", "Zn", "Cu", "Cu", "Cu", "Cu", "Cu", "Cu", "Cu", "Cu", "Cu", "Cu"], "positions_angstrom": [[-6.25, -1.204, 5.5], [-4.167, 2.404, 5.5], [-12.498, -4.811, 5.5], [-8.332, 2.404, 5.5], [-2.084, -1.204, 5.5], [-10.415, -8.418, 5.5], [-8.332, -4.811, 5.5], [-10.415, -1.204, 5.5], [-8.335, -2.408, 6.155], [-6.252, 1.2, 6.155], [-4.17, 4.807, 6.155], [-6.252, -6.015, 6.155], [-4.17, -2.408, 6.155], [-2.087, 1.2, 6.155], [-10.418, -6.015, 6.155], [-12.5, -2.408, 6.155], [-10.415, -3.608, 7.05], [-8.332, -0.001, 7.05], [-6.249, 3.606, 7.05], [-8.332, -7.216, 7.05], [-6.249, -3.608, 7.05], [-4.167, -0.001, 7.05], [-2.084, 3.606, 7.05], [-0.001, -0.001, 7.05], [-8.333, -2.406, 8.611], [-6.25, 1.201, 8.611], [-4.167, 4.808, 8.611], [-6.25, -6.014, 8.611], [-4.167, -2.406, 8.611], [-2.085, 1.201, 8.611], [-10.416, -6.014, 8.611], [-12.498, -2.406, 8.611], [-10.413, -3.607, 9.525], [-8.331, 0.0, 9.525], [-6.248, 3.607, 9.525], [-8.331, -7.215, 9.525], [-6.248, -3.607, 9.525], [-4.165, 0.0, 9.525], [-2.083, 3.607, 9.525], [0.0, 0.0, 9.525], [-6.256, -1.201, 10.425], [-4.049, 2.392, 10.325], [-12.508, -4.791, 10.406], [-8.441, 2.358, 10.333], [-2.097, -1.105, 10.395], [-10.381, -8.38, 10.419], [-8.372, -4.831, 10.405], [-10.384, -1.216, 10.42], [-10.536, -3.621, 12.105], [-8.302, -0.099, 12.103], [-6.217, 2.579, 11.793], [-8.271, -7.274, 12.111], [-6.365, -3.688, 12.076], [-4.113, 0.215, 12.125], [-2.0, 3.514, 12.106], [-0.091, 0.222, 12.07], [-6.156, -1.279, 12.85], [-4.172, 2.501, 12.884], [-12.693, -4.889, 12.853], [-8.309, 2.42, 12.81], [-2.115, -1.097, 12.825], [-10.386, -8.352, 12.978], [-8.33, -4.884, 12.95], [-10.335, -1.293, 12.963], [-8.254, -2.494, 13.62], [-6.453, 1.073, 14.005], [-4.438, 4.73, 12.076], [-6.146, -6.078, 13.737], [-3.945, -2.47, 12.136], [-1.918, 1.231, 13.915], [-10.569, -5.825, 13.71], [-12.692, -2.594, 13.885], [-9.807, 1.374, 15.775], [-10.365, 6.092, 16.171], [-11.379, -0.729, 16.184], [-12.02, 4.046, 15.816], [-13.037, -2.854, 15.892], [-14.834, 1.749, 15.799], [-15.693, -5.079, 16.04], [-16.473, -0.312, 16.153], [-17.371, -7.157, 16.01], [-19.154, -2.594, 15.995], [-9.464, 3.821, 16.029], [-7.241, 1.177, 15.896], [-12.324, 1.62, 16.103], [-8.821, -0.912, 16.287], [-13.886, -0.495, 16.316], [-10.389, -3.027, 16.122], [-16.638, -2.773, 15.919], [-13.226, -5.291, 16.082], [-18.255, -4.869, 16.155], [-14.828, -7.358, 16.145], [-10.862, 2.703, 17.98], [-7.59, 0.169, 18.129], [-12.794, 0.536, 18.222], [-9.897, -1.986, 18.219], [-15.212, -1.738, 17.971], [-11.833, -4.183, 17.967], [-16.988, -3.842, 18.094], [-13.888, -6.36, 18.2], [-8.732, 4.788, 18.171], [-16.199, -8.571, 17.973], [-8.359, 2.42, 17.859], [-19.585, -3.668, 18.194], [-10.193, 0.4, 18.123], [-11.471, 5.006, 18.148], [-12.577, -1.866, 18.131], [-13.442, 2.88, 17.998], [-14.374, -3.979, 17.978], [-15.363, 0.701, 18.147], [-16.498, -6.197, 18.186], [-17.795, -1.556, 17.98], [-9.253, 1.399, 20.124], [-10.294, 6.089, 20.124], [-11.336, -0.765, 20.124], [-12.377, 3.924, 20.124], [-13.418, -2.93, 20.124], [-14.46, 1.76, 20.124], [-15.501, -5.094, 20.124], [-16.542, -0.404, 20.124], [-17.584, -7.258, 20.124], [-18.625, -2.569, 20.124], [-9.774, 3.744, 20.124], [-6.65, 1.219, 20.124], [-11.856, 1.58, 20.124], [-8.732, -0.945, 20.124], [-13.939, -0.585, 20.124], [-10.815, -3.11, 20.124], [-16.022, -2.749, 20.124], [-12.898, -5.274, 20.124], [-18.104, -4.914, 20.124], [-14.98, -7.439, 20.124], [-10.815, 2.662, 22.178], [-7.691, 0.137, 22.178], [-12.898, 0.497, 22.178], [-9.774, -2.028, 22.178], [-14.98, -1.667, 22.178], [-11.856, -4.192, 22.178], [-17.063, -3.831, 22.178], [-13.939, -6.356, 22.178], [-8.732, 4.826, 22.178], [-16.022, -8.521, 22.178], [-8.212, 2.482, 22.179], [-19.666, -3.651, 22.179], [-10.294, 0.317, 22.179], [-11.336, 5.007, 22.179], [-12.377, -1.847, 22.179], [-13.418, 2.842, 22.179], [-14.46, -4.012, 22.179], [-15.501, 0.678, 22.179], [-16.542, -6.176, 22.179], [-17.584, -1.486, 22.179]]}, "notes_on_the_results": {"warnings": ["The ceramic's top, from which the height is taken, is at its highest F, and 0.45 Å above the bare face's. Of the atoms in its outer 1 Å, 5 of 8 F have risen by 0.16 to 0.45 Å and 2 of 8 F have sunk by 1.41 to 1.47 Å. The rest have kept their heights within 0.1 Å."]}, "run_times": ["search of a film's placings with PET-MAD (152 atoms): 146 s on 16 vCPUs (Intel Xeon).", "r²SCAN+rVV10 relaxation of a slab, 5 runs (72 to 152 atoms): 43 to 563 s each on 16 vCPUs (AMD EPYC).", "r²SCAN+rVV10 levels of a slab (152 atoms): 180 s on 16 vCPUs (Intel Xeon)."]}